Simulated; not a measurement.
{"formula": "C12H16N2O", "space_group": "P-1", "property": "spin–orbit splittings at the band edges", "method": {"name": "r²SCAN with spin–orbit coupling", "program": "dft", "known_error": "In our tests on 11 semiconductors with no atom heavier than tellurium, r²SCAN's split-off energies were typically 5% under the measured ones (in Carrier and Wei, arXiv:cond-mat/0403409), while its gaps are usually too narrow, and its spin splittings have had only one test against measurement (Sakano et al., arXiv:1205.3005)."}, "notes": ["The bands, and so the gap, were made self-consistent with spin–orbit coupling, with no atom moved.", "The crystal has an inversion, which with time reversal keeps every level twofold, so no band's spins are split.", "Coordinates of k are in the reciprocal axes of the conventional cell.", "The remaining notes are on the crystal's structure and ground state.", "In a crystal of molecules, the gap in r²SCAN+rVV10 was typically 35 to 45% narrower than by G₀W₀ in our tests."], "structure": {"cell": {"a": 5.443, "b": 10.053, "c": 10.087, "alpha": 82.5, "beta": 77.35, "gamma": 88.14}, "sites": [["C", "2i", 0.0183, 0.3373, 0.3172], ["C", "2i", -0.0101, 0.2809, 0.809], ["C", "2i", 0.0672, 0.3438, 0.9073], ["C", "2i", 0.1422, 0.8725, 0.3835], ["C", "2i", 0.1366, 0.2887, 0.6752], ["C", "2i", 0.2264, 0.242, 0.3372], ["C", "2i", 0.2754, 0.9552, 0.8883], ["C", "2i", 0.2909, 0.4158, 0.8758], ["C", "2i", 0.3607, 0.3629, 0.6432], ["C", "2i", 0.3903, 0.1965, 0.2264], ["C", "2i", 0.4232, 0.9037, 0.7606], ["C", "2i", 0.4354, 0.425, 0.7427], ["H", "2i", -0.0041, 0.4135, 0.3867], ["H", "2i", -0.0501, 0.3355, 1.01], ["H", "2i", 0.0523, 0.3858, 0.212], ["H", "2i", 0.0857, 0.9598, 0.3198], ["H", "2i", 0.0769, 0.9295, 0.9019], ["H", "2i", 0.1842, 0.7747, 0.1637], ["H", "2i", 0.1607, 0.7164, 0.6609], ["H", "2i", 0.1822, 0.9037, 0.4759], ["H", "2i", 0.3138, 0.8283, 0.3289], ["H", "2i", 0.2849, 0.0647, 0.875], ["H", "2i", 0.3733, 0.1252, 0.4822], ["H", "2i", 0.3408, 0.9148, 0.9801], ["H", "2i", 0.3641, 0.2354, 0.1251], ["H", "2i", 0.3501, 0.465, 0.9529], ["H", "2i", 0.3898, 0.5193, 0.2841], ["H", "2i", 0.4766, 0.3704, 0.5404], ["O", "2i", 0.3763, 0.9523, 0.6479], ["N", "2i", 0.056, 0.2283, 0.5757], ["N", "2i", 0.2455, 0.1996, 0.4662]], "relaxed_in": "r²SCAN+rVV10", "starting_structure": "a measured one from the Crystallography Open Database"}, "values": {"r²SCAN_gap_without_the_coupling_eV": 2.91, "r²SCAN_gap_with_the_coupling_eV": 2.91, "valence_top_at": "zone-boundary point k = (0.5, 0, 0.5)", "conduction_bottom_at": "zone-boundary point k = (0.5, 0.5, 0)", "valence_spin_splitting_meV": 0, "valence_spin_splitting_coefficient_α_eV_Å": 0, "conduction_spin_splitting_meV": 0, "conduction_spin_splitting_coefficient_α_eV_Å": 0}, "ground_state": {"method": "r²SCAN+rVV10", "program": "dft", "energy_above_hull_meV_per_atom": 179, "magnetic_order": "none"}, "notes_on_the_results": {"notes": ["Without the coupling, neither edge is a threefold level that lies clear of the other bands, so no split-off energy is given.", "The remaining notes are on the crystal's structure and ground state.", "Its volume ends 7% smaller than in the measured structure from which it began. The calculation leaves out thermal and zero-point expansion."]}, "run_times": {"this_property": ["r²SCAN single point, 2 runs (62 atoms): 7 s (20 k-points) and 16 s (84 k-points) on 16 vCPUs (AMD EPYC).", "r²SCAN single point with band energies, 2 runs (62 atoms, 20 k-points): 15 s (bands at 45 k-points) and 28 s (bands at 93 k-points) on 16 vCPUs (AMD EPYC).", "r²SCAN+SOC single point with band energies (62 atoms, 20 k-points, with a search for the band edges over many further k-points): 48 s on 16 vCPUs (AMD EPYC).", "Together these used 30 vCPU-minutes."]}}